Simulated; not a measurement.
{"material": "amorphous Ca₇₀Zr₃₀", "nominal_atomic_percent": {"Ca": 70.0, "Zr": 30.0}, "how_its_cells_were_made": "The learned potential PET-MAD-S 1.6 cooled 6 melts of about 100 atoms (starting temperature 1700 to 2100 K) at 19 to 23 K/ps, with its pressure corrected to DFT's, to 45% of their starting temperature, and then to 300 K in a few ps. VASP, in r²SCAN at one k-point, without spin, then relaxed each glass's atoms and volume at 0 K. So fast a quench leaves more disorder than a real glass has, and the composition may really crystallise or unmix.", "caution": "Some of these results are doubtful; see the notes after them.", "cell": "Number 6 of 6. One cell's values scatter about the glass's.", "atoms_in_the_cell": {"Ca": 70, "Zr": 30}, "structure": {"method": "A learned potential's quench, relaxed in r²SCAN by VASP.", "cubic_cell_side_angstrom": 15.517, "positions_angstrom": {"Ca": [[12.02, 15.48, 1.69], [5.86, 14.32, 2.91], [2.7, 12.84, 1.38], [3.15, 8.83, 1.27], [6.47, 10.43, 2.51], [11.31, 11.61, 10.25], [3.58, 5.14, 3.25], [8.94, 8.23, 11.83], [7.0, 5.86, 9.81], [0.31, 11.61, 6.37], [8.88, 9.11, 0.22], [14.97, 1.84, 3.27], [15.32, 15.37, 8.06], [14.86, 13.32, 3.04], [2.4, 14.65, 5.15], [12.06, 2.27, 13.48], [13.76, 8.49, 10.87], [15.42, 15.29, 15.37], [12.05, 15.11, 10.53], [2.89, 1.44, 1.86], [11.94, 3.81, 2.06], [15.06, 12.19, 10.46], [2.56, 2.04, 13.5], [5.36, 9.77, 11.35], [6.4, 13.9, 6.65], [5.75, 3.67, 0.46], [15.22, 11.58, 14.67], [13.61, 3.23, 9.57], [8.97, 5.59, 1.16], [12.14, 13.68, 13.8], [9.52, 2.72, 9.85], [4.41, 5.26, 7.04], [2.7, 5.61, 14.96], [5.71, 2.02, 4.7], [11.94, 9.76, 13.61], [15.04, 7.77, 15.09], [8.91, 13.2, 0.88], [5.84, 13.77, 11.29], [15.06, 3.54, 15.33], [5.71, 2.65, 12.02], [1.99, 2.56, 5.93], [0.3, 5.49, 7.25], [11.98, 6.06, 14.45], [12.12, 11.35, 1.38], [8.79, 1.68, 0.85], [2.19, 8.09, 5.14], [4.89, 8.76, 7.84], [3.53, 6.28, 11.06], [5.5, 15.26, 14.82], [4.02, 11.24, 4.92], [15.27, 0.57, 11.79], [12.11, 7.64, 2.56], [15.4, 5.37, 12.06], [8.7, 4.4, 13.24], [5.41, 11.31, 14.66], [15.43, 9.79, 2.73], [2.05, 3.21, 9.71], [1.14, 8.68, 8.75], [5.97, 2.05, 8.44], [2.5, 13.44, 12.83], [2.0, 9.34, 12.72], [8.7, 11.91, 12.8], [8.78, 14.58, 9.39], [5.92, 7.23, 14.05], [8.84, 0.26, 12.94], [3.34, 11.92, 8.85], [7.76, 10.97, 8.97], [3.16, 15.44, 9.49], [0.01, 5.77, 2.89], [11.48, 5.74, 10.95]], "Zr": [[13.13, 5.04, 5.13], [9.17, 15.39, 3.88], [14.08, 7.93, 5.47], [11.41, 13.05, 4.29], [13.39, 15.08, 5.4], [12.69, 12.93, 7.29], [10.6, 8.67, 8.87], [6.9, 5.09, 3.61], [7.41, 10.24, 5.62], [5.69, 7.64, 4.86], [12.71, 6.55, 7.81], [12.0, 0.96, 7.63], [13.96, 2.5, 6.3], [8.09, 7.67, 6.81], [11.48, 1.76, 4.75], [8.55, 12.6, 4.27], [11.16, 3.72, 7.0], [11.04, 8.3, 5.91], [7.82, 4.51, 6.41], [12.87, 10.72, 4.98], [9.9, 10.14, 3.75], [8.35, 7.72, 3.7], [10.31, 11.17, 6.69], [13.12, 9.77, 7.66], [8.83, 2.97, 4.06], [10.28, 14.44, 6.52], [9.83, 5.98, 8.12], [6.0, 7.09, 1.92], [10.2, 5.62, 4.83], [8.87, 1.41, 6.49]]}}, "density": {"method": "The volume that VASP's r²SCAN gave after the learned potential's quench.", "known_error": "Against 31 measured amorphous metals it was 3% high on average, and its root-mean-square error in a change was 9%.", "g_per_cm3": 2.46}, "resistivity": {"method": "Calculated by the Kubo–Greenwood formula, in r²SCAN without spin, by our plane-wave PAW DFT code, at 500 eV on a shifted 3×3×3 mesh. The formula's delta function is broadened to a half-width of 0.1 eV at 1/e of its height. The conductivity is averaged over the axes. The structure is VASP's relaxed one, with no thermal motion, so the temperature enters only by the Fermi function. Spin–orbit coupling, localisation beyond the cell, and a real sample's impurities, voids and surfaces are left out.", "known_error": "It narrowly missed our bar on 93 measured amorphous metals with under 40% of Mn, Fe and Co. It was about 10% low on average, and the root-mean-square error of the logarithm was 26% (32% among films), against 53% for one constant. By a split made afterwards, the 71 that are based on transition metals give 21% against 28%, with 83% of clearly different pairs in the right order, where our bar is 85%. All ten that measure over 300 µΩ cm came out at 0.4 to 0.7 of that. Only one of the 93 held nitrogen, and none was a boride or phosphide of an early transition metal.", "cautions": ["Some of these results are doubtful; see the notes after them."], "at_300_k_microohm_cm": 106.0, "at_other_broadenings_microohm_cm": {"0.05 eV": 98.7, "0.2 eV": 120.0, "0.4 eV": 161.0}, "notes_on_the_results": {"cautions": ["In this cell, the program found no broadening at which the conductivity is level at 300 K.", "Among the checked alloys that were calculated at 100 to 200 µΩ cm, one constant did as well as this method (22%), so a small difference from another such alloy may not be real."]}}, "density_of_states": {"method": "Our sums over the same levels, in r²SCAN without spin, by our plane-wave PAW DFT code, each broadened by exp(−x²/s²) with s = 0.15 eV, and counting both spins.", "known_error": "It wasn't checked against measurements. A measured Sommerfeld coefficient is larger than the bare one, by the electrons' coupling to vibrations and spins.", "at_the_fermi_level_per_ev_and_atom": 1.2}, "notes_on_the_results": {"caution": ["Some or all of this alloy's cells have partly unmixed, into domains about as wide as a cell. So the values can depend on the cell's size, and needn't be a uniform glass's."]}, "run_times": ["r²SCAN ground state and Kubo–Greenwood sums in our DFT code (100 atoms): 677 s on 16 vCPUs (AMD EPYC)."]}